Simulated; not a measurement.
{"formula": "PbGa2S4", "space_group": "Fddd", "property": "refractive index and optical absorption", "method": {"name": "r²SCAN with spin–orbit coupling, by independent particles, with the shift that would give HSE06's gap without the coupling, and without excitons, local fields or phonons", "program": "dft", "known_error": "In our tests it missed 15 measured gaps of compounds of Tl, Pb or Bi by 0.4 eV on average, mostly too low, and eight refractive indices were 4% too high."}, "notes": ["Each transition is smeared by 0.1 eV, which limits how well an onset is placed.", "The remaining notes are on the crystal's structure and ground state.", "The gap in r²SCAN is typically 20 to 30% too narrow, by our tests.", "With spin–orbit coupling a gap in r²SCAN is usually too narrow, so it needn't be nearer the real one than the gap without."], "caution": "The crystal's structure or ground state is in some doubt; see the notes after the results.", "structure": {"origin_choice": 2, "cell": {"a": 12.223, "b": 20.526, "c": 20.923}, "sites": [["Pb", "8a", 0.125, 0.125, 0.125], ["Pb", "8b", 0.125, 0.125, 0.625], ["Pb", "16g", 0.125, 0.125, 0.3728], ["Ga", "32h", 0.0858, 0.3039, 0.2499], ["Ga", "32h", 0.1236, 0.2626, 0.7504], ["S", "32h", 0.0008, -0.0001, 0.9176], ["S", "32h", 0.001, 0.2503, 0.6679], ["S", "32h", 0.005, 0.3449, 0.4992], ["S", "32h", 0.0152, 0.0778, 0.7509]], "relaxed_in": "r²SCAN", "starting_structure": "a calculated one from the Materials Project"}, "values": {"refractive_index_at_long_wavelengths": 2.6, "electronic_permittivity": 6.77, "refractive_index_at_589_nm": 2.82, "refractive_index_at_589_nm_by_polarisation": {"along a": 2.77, "along b": 2.89, "along c": 2.79}, "birefringence_at_long_wavelengths": 0.08, "birefringence_at_589_nm": 0.126, "abbe_number": 8.7, "onset_of_direct_absorption_at_1_per_μm_eV": 2.99, "onset_above_band_gap_eV": 0.19, "onset_of_direct_absorption_at_10_per_μm_eV": 3.2, "direct_absorption_at_589_nm_per_μm": 0, "efficiency_of_an_ideal_solar_cell_0.5_μm_thick_by_direct_absorption_percent": 4.8}, "measured": ["The measured band gap is 2.85 eV, an indirect gap, at room temperature, by optical absorption, on a single crystal, taken here to be of the form with space group Fddd (Garcia-Sanchez et al., Journal of Materials Chemistry C, 2023).", "A measured gap includes the effects of vibrations and of spin–orbit coupling, which usually narrow it, and an optical one is lower again by the exciton's binding. Where the gap is indirect, a value that isn't said to be direct or indirect may be the lowest direct gap."], "ground_state": {"method": "r²SCAN", "program": "dft", "energy_above_hull_meV_per_atom": 0, "magnetic_order": "none"}, "notes_on_the_results": {"notes": ["Every transition is moved up by 0.48 eV, which without the coupling would make the least direct gap 3.32 eV, as in HSE06. The coupling narrows r²SCAN's least direct gap by 0.49 eV, to 2.35 eV, which the shift makes 2.83 eV. It narrows r²SCAN's band gap by 0.43 eV, and the same change turns the 3.24 eV in HSE06 into 2.81 eV.", "Some polarisation reaches 1 per μm at 2.97 eV, and at 3.05 eV all of them do, a spread of 0.08 eV. By axis, it is first reached at 3.05 eV along a, 2.99 eV along b and 2.97 eV along c.", "Up to 10 eV, the mean ε₂, smoothed by 0.1 eV, has peaks of 7.9 at 3.8 eV and 10 at 5.7 eV.", "Sunlight (AM1.5G) offers 3.0 mA/cm² above the band gap of 2.81 eV, of which a film 500 nm thick on a mirror, with no reflection at its front, absorbs 2.1. With only the radiative loss of a perfect absorber with that gap, a film's efficiency would be 4.8%.", "Without the coupling, by the same functional and shift, absorption would reach 1 per μm at 3.38 eV, which is 0.14 eV above its band gap of 3.24 eV; the spread between polarisations would be 0.20 eV; the index at 589 nm would be 2.72; the Abbe number would be 12.2; a film's efficiency would be 1.8%.", "The remaining notes are on the crystal's structure and ground state.", "Learned potentials relaxed some other structures of this formula and put them higher, and DFT didn't calculate them, so one may still be lower.", "The ground state's band edges weren't searched for again with spin–orbit coupling, so its gap with that may be too wide."]}, "run_times": {"this_property": ["r²SCAN single point (56 atoms, 2×2×2 k-mesh): 30 s on 4 vCPUs (Intel Xeon).", "r²SCAN single point (56 atoms, 32 k-points): 16 s on 16 vCPUs (AMD EPYC).", "HSE06 single point with band energies (56 atoms, 4 k-points, bands at 7 k-points): 2.5 min on 32 vCPUs (Intel Xeon).", "r²SCAN+SOC single point with band energies (56 atoms, 2×2×2 k-mesh, with a search for the band edges over many further k-points): 1.7 min on 16 vCPUs (Intel Xeon).", "r²SCAN+SOC single point with independent-particle optics (56 atoms, 3×3×3 k-mesh, 6×6×6 k-mesh for the optics, 994 bands): 19 min on 16 vCPUs (AMD EPYC).", "r²SCAN single point with independent-particle optics, 2 runs (56 atoms, 497 bands): 2.0 min (3×3×3 k-mesh, 6×6×6 k-mesh for the optics) and 2.5 min (16 k-points, 8-point k-mesh for the optics, k·p interpolation between the k-points) on 16 vCPUs.", "Together these used 8.2 vCPU-hours."]}}